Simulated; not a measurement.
{"material": "amorphous SiO₂/largely crystalline HfO₂ with an oxide layer of 75% Y and 25% Mg", "family": "dipole layers between amorphous silica and largely crystalline hafnia", "design": {"dopant": "Mg", "codopant": "Y", "share": 75}, "added_cations_1e14_per_cm2": {"Mg": 1.81, "Y": 5.44}, "method": "Learned potentials made this structure. NEP89 quenched the two films, and PET-MAD relaxed them, and then, with every mass set to 25 u, melted the middle of the stack at 5000 K, held it at 3200 K for 4.5 ps, cooled it to 1400 K in 9 ps and then to 100 K, and relaxed it. r²SCAN at 500 eV (PAW, Γ point, dipole correction) then relaxed it for up to 12 steps, towards 0.12 eV/Å. Atoms tagged 0 stayed where the potentials put them, and those tagged 2 moved as one body. The undoped stacks' and crystalline oxides' values were calculated beforehand in the DFT code, with the same PAW files. A threshold shift is the vacuum step of a blank, which is the same stack with a layer of HfO₂, less this stack's.", "check_against_measurements": "This method missed its check: for six elements, differences between mean shifts were 0.32 V off, where 0.25 was allowed and predicting no change gives 0.44. That supports a large change's direction, and not its size. The other quantities are unchecked. Measured with Y alone, in other stacks: −0.14 V for 0.1 nm of its oxide, and −0.22 V for 0.7 nm (Zheng et al., IEEE Transactions on Electron Devices, 2022).", "limits": "There is no silicon channel, gate metal or fixed charge, and the layer was put at the interface by hand. The potentials have no explicit long-range electrostatics. PET-MAD's energies favour large dipoles more than r²SCAN's do, so it probably exaggerates differences between layers. The slab's free faces can set its gap. The melt's height is fixed by an assumed volume for each oxide, which the added thickness mostly repeats.", "note": "This is one small glass. Its step scatters from glass to glass by 0.6 to 1.2 V, depending on the layer, so only the mean of many is a prediction. A state's shares are as the DFT code divides it among the atoms, and another division would give other shares.", "zero_of_the_shifts": "The blank only adds HfO₂ to HfO₂, which should shift nothing, yet its vacuum step lies 0.26 ± 0.05 V from that of the stack with no layer, for an unknown cause. So the zero of these shifts is unsure by about that much, and those from the blank were mostly more negative than the measured ones.", "threshold_shift_of_all_cells_V": {"mean": -0.417, "standard_error": 0.074, "cells": 127, "mean_from_the_stack_with_no_layer": -0.151}, "r2SCAN": {"vacuum_step_hafnia_less_silica_eV": -1.79, "slab_gap_eV": 3.907, "highest_filled_state_shares": {"O": 0.95, "Si": 0.04, "Hf": 0.0, "Mg": 0.01, "Y": 0.01}, "lowest_empty_state_shares": {"O": 0.4, "Si": 0.0, "Hf": 0.57, "Mg": 0.0, "Y": 0.02}, "threshold_shift_V": -0.035, "largest_force_left_eV_per_angstrom": 0.557, "dopants": {"Mg": {"effective_coordination_number": 4.11, "oxygen_bond_angstrom": 2.017, "share_of_its_oxygens_on_Si": 0.88, "share_of_its_oxygens_on_Hf": 0.12}, "Y": {"effective_coordination_number": 5.44, "oxygen_bond_angstrom": 2.284, "share_of_its_oxygens_on_Si": 0.5, "share_of_its_oxygens_on_Hf": 0.64}}, "Si_O_Si_bridges": 39, "oxygens_on_one_Si": 18, "O_O_bonds": 0}, "structure_from_the_learned_potentials": {"cell_angstrom": [10.5, 10.5, 29.0], "elements": "O Si O O O O O O Si Si O O O Si O O O Si O O Si O O O Si Si O Si Si Si Si O O O O O O Si Si O Si O Si O O O O O Si Si O O O Si O O O Si O O Si O Si O O Si Si O O O O O Hf O O O Hf O O O O O O O O O Hf O Hf O O O O O O O Hf O O O O O Hf O Hf O O O Hf O Hf Hf Hf O O O Hf O Hf Hf O O O Hf Hf O Hf O Hf O O Hf O O O Hf O Hf Hf Hf O Hf O O Mg O Y O Y Y O Y Mg O O O O Y Y O O O O", "tags": "1100001100011111010100011011000110001000100101011100010010010101011010002121112222112222121221221112211112122222121211112112212221221111121221111111111111111111111", "positions_angstrom": [[0.292, 4.197, 12.079], [0.778, 1.161, 9.35], [7.84, 9.416, 5.733], [8.157, 5.403, 7.523], [1.144, 0.239, 5.98], [3.814, 4.537, 5.721], [6.967, 9.044, 10.569], [6.522, 0.974, 9.881], [5.002, 1.686, 6.256], [2.759, 5.348, 6.683], [5.724, 2.92, 5.51], [4.542, 2.05, 12.365], [4.551, 9.478, 10.165], [4.889, 1.064, 13.603], [8.856, 5.437, 15.414], [8.42, 7.766, 14.188], [7.448, 3.324, 9.031], [9.217, 4.387, 11.618], [1.737, 1.59, 8.102], [4.985, 1.77, 15.114], [8.158, 5.497, 5.895], [0.932, 2.723, 5.782], [3.029, 6.828, 6.102], [9.171, 4.87, 10.022], [9.159, 6.3, 14.051], [9.995, 9.21, 8.786], [10.063, 8.598, 10.277], [1.312, 2.995, 11.628], [6.322, 9.556, 6.299], [4.019, 7.942, 6.717], [8.679, 4.283, 8.573], [5.296, 5.986, 10.051], [8.74, 5.627, 12.63], [1.177, 5.092, 6.582], [6.14, 9.698, 7.917], [0.122, 8.522, 5.737], [1.583, 1.83, 12.654], [4.744, 5.787, 8.579], [5.435, 4.437, 5.964], [9.903, 0.354, 8.835], [4.319, 5.62, 13.35], [5.652, 0.36, 5.639], [0.051, 3.935, 6.36], [5.057, 4.603, 12.301], [9.838, 3.474, 7.755], [5.047, 3.149, 10.068], [8.956, 8.503, 7.773], [1.359, 0.06, 10.457], [0.261, 9.611, 11.359], [6.124, 2.41, 9.144], [4.578, 7.365, 8.154], [5.369, 8.294, 5.886], [9.338, 4.465, 5.406], [8.042, 8.825, 15.351], [8.583, 6.984, 5.495], [2.973, 9.179, 6.627], [0.556, 2.482, 10.233], [1.333, 9.26, 6.584], [5.412, 1.902, 7.801], [2.761, 3.682, 11.24], [9.041, 8.372, 6.151], [3.962, 10.278, 13.494], [1.845, 1.586, 6.482], [8.483, 10.372, 15.186], [5.596, 4.886, 7.526], [4.33, 3.409, 11.491], [5.996, 9.861, 9.557], [3.397, 1.702, 6.073], [1.313, 8.972, 12.393], [3.217, 5.222, 8.266], [0.969, 8.95, 8.14], [6.674, 5.241, 5.266], [6.551, 7.762, 23.308], [4.115, 9.542, 20.077], [0.007, 6.024, 23.682], [7.255, 7.535, 18.841], [2.779, 2.489, 18.412], [6.074, 6.043, 16.445], [2.449, 9.52, 23.729], [5.254, 9.511, 23.678], [2.768, 4.264, 21.905], [0.048, 4.275, 21.718], [9.581, 3.974, 17.799], [6.662, 2.342, 19.685], [2.45, 6.014, 23.723], [8.023, 0.765, 21.917], [6.549, 0.763, 23.305], [7.695, 9.516, 23.734], [0.233, 4.399, 19.514], [0.054, 0.766, 21.721], [3.237, 6.495, 12.522], [10.5, 2.527, 23.672], [2.773, 0.765, 21.914], [9.464, 6.002, 20.075], [5.304, 7.756, 21.72], [8.026, 7.769, 21.924], [5.519, 7.92, 19.623], [4.102, 2.518, 20.054], [8.576, 8.336, 16.814], [5.297, 4.261, 21.712], [2.443, 2.519, 23.724], [3.154, 6.798, 15.987], [2.795, 9.661, 18.507], [1.593, 0.81, 18.002], [6.78, 0.798, 15.692], [0.056, 7.781, 21.729], [1.381, 2.6, 19.817], [8.02, 4.271, 21.912], [3.888, 6.014, 22.195], [7.691, 2.516, 23.723], [9.138, 6.019, 22.208], [1.3, 4.268, 23.301], [5.487, 4.091, 19.606], [5.303, 0.758, 21.717], [1.614, 5.941, 19.868], [5.253, 6.007, 23.674], [5.47, 0.746, 19.542], [6.506, 0.712, 13.527], [0.429, 7.566, 19.586], [8.078, 9.489, 18.477], [5.248, 2.514, 23.67], [6.724, 0.416, 17.738], [5.351, 6.88, 13.743], [1.306, 7.769, 23.312], [1.3, 0.768, 23.306], [4.501, 8.184, 17.887], [3.889, 9.515, 22.2], [7.696, 6.012, 23.732], [9.133, 2.52, 22.198], [4.348, 3.902, 17.893], [0.005, 9.527, 23.692], [3.884, 2.515, 22.194], [1.764, 4.194, 17.725], [4.611, 6.012, 19.84], [4.076, 0.838, 18.082], [4.99, 7.449, 15.708], [7.03, 4.426, 18.444], [6.546, 4.264, 23.3], [0.228, 0.811, 19.602], [9.142, 9.52, 22.212], [2.774, 7.767, 21.916], [8.18, 2.583, 18.276], [9.381, 2.609, 20.047], [9.438, 9.323, 19.936], [1.618, 7.233, 13.101], [0.285, 6.452, 14.216], [5.242, 7.716, 11.307], [1.847, 7.979, 18.141], [3.059, 6.141, 18.088], [0.478, 5.24, 16.156], [1.405, 9.621, 19.947], [8.201, 6.05, 17.561], [2.471, 0.175, 12.348], [4.039, 4.691, 14.634], [10.42, 6.463, 17.773], [6.65, 9.66, 19.937], [8.356, 3.051, 11.847], [5.49, 3.931, 15.998], [7.852, 0.982, 11.799], [7.352, 2.599, 16.328], [9.234, 0.767, 18.219], [9.634, 10.491, 12.03], [6.385, 9.046, 15.541]]}, "structure_after_r2SCAN": {"cell_angstrom": [10.5, 10.5, 29.0], "elements": "O Si O O O O O O Si Si O O O Si O O O Si O O Si O O O Si Si O Si Si Si Si O O O O O O Si Si O Si O Si O O O O O Si Si O O O Si O O O Si O O Si O Si O O Si Si O O O O O Hf O O O Hf O O O O O O O O O Hf O Hf O O O O O O O Hf O O O O O Hf O Hf O O O Hf O Hf Hf Hf O O O Hf O Hf Hf O O O Hf Hf O Hf O Hf O O Hf O O O Hf O Hf Hf Hf O Hf O O Mg O Y O Y Y O Y Mg O O O O Y Y O O O O", "tags": "1100001100011111010100011011000110001000100101011100010010010101011010002121112222112222121221221112211112122222121211112112212221221111121221111111111111111111111", "positions_angstrom": [[0.236, 4.08, 12.179], [0.799, 1.139, 9.341], [7.84, 9.416, 5.733], [8.157, 5.403, 7.523], [1.144, 0.239, 5.98], [3.814, 4.537, 5.721], [7.014, 9.156, 10.506], [6.504, 1.043, 9.836], [5.002, 1.686, 6.256], [2.759, 5.348, 6.683], [5.724, 2.92, 5.51], [4.364, 1.83, 12.081], [4.55, 9.599, 10.127], [5.048, 1.044, 13.326], [8.752, 5.613, 14.968], [8.687, 8.001, 13.677], [7.448, 3.324, 9.031], [9.228, 4.369, 11.541], [1.737, 1.59, 8.102], [5.296, 1.989, 14.66], [8.158, 5.497, 5.895], [0.932, 2.723, 5.782], [3.029, 6.828, 6.102], [9.277, 4.834, 9.964], [9.263, 6.473, 13.667], [9.995, 9.21, 8.786], [10.151, 8.601, 10.273], [1.273, 2.925, 11.65], [6.322, 9.556, 6.299], [4.019, 7.942, 6.717], [8.679, 4.283, 8.573], [5.315, 5.921, 10.047], [8.758, 5.732, 12.331], [1.177, 5.092, 6.582], [6.14, 9.698, 7.917], [0.122, 8.522, 5.737], [1.647, 1.799, 12.686], [4.744, 5.787, 8.579], [5.435, 4.437, 5.964], [9.903, 0.354, 8.835], [4.299, 5.736, 13.175], [5.652, 0.36, 5.639], [0.051, 3.935, 6.36], [4.92, 4.397, 12.416], [9.838, 3.474, 7.755], [4.999, 3.223, 10.006], [8.956, 8.503, 7.773], [1.485, 0.053, 10.375], [0.444, 9.589, 11.326], [6.094, 2.467, 9.121], [4.578, 7.365, 8.154], [5.369, 8.294, 5.886], [9.338, 4.465, 5.406], [8.452, 9.082, 14.851], [8.583, 6.984, 5.495], [2.973, 9.179, 6.627], [0.483, 2.408, 10.278], [1.333, 9.26, 6.584], [5.412, 1.902, 7.801], [2.67, 3.651, 11.156], [9.041, 8.372, 6.151], [4.209, 10.185, 13.489], [1.845, 1.586, 6.482], [8.87, 10.62, 14.638], [5.596, 4.886, 7.526], [4.222, 3.331, 11.412], [6.003, 9.951, 9.53], [3.397, 1.702, 6.073], [1.532, 9.026, 12.351], [3.217, 5.222, 8.266], [0.969, 8.95, 8.14], [6.674, 5.241, 5.266], [6.786, 7.936, 22.554], [4.303, 9.723, 19.331], [0.243, 6.197, 22.927], [7.468, 7.764, 18.2], [3.038, 2.626, 17.621], [5.962, 6.462, 16.049], [2.684, 9.693, 22.974], [5.489, 9.685, 22.923], [3.003, 4.438, 21.15], [0.284, 4.449, 20.964], [9.782, 4.029, 17.148], [6.86, 2.583, 19.061], [2.685, 6.188, 22.968], [8.259, 0.939, 21.163], [6.785, 0.936, 22.55], [7.931, 9.69, 22.98], [0.531, 4.546, 18.753], [0.29, 0.94, 20.967], [3.3, 6.581, 12.25], [10.735, 2.701, 22.918], [3.009, 0.938, 21.159], [9.701, 6.174, 19.284], [5.54, 7.93, 20.965], [8.262, 7.943, 21.169], [5.673, 8.099, 18.845], [4.314, 2.704, 19.306], [9.02, 8.531, 16.279], [5.532, 4.435, 20.957], [2.679, 2.692, 22.969], [3.286, 7.611, 15.024], [3.028, 9.818, 17.697], [1.831, 0.967, 17.232], [7.162, 1.085, 15.091], [0.292, 7.954, 20.974], [1.638, 2.756, 19.047], [8.256, 4.444, 21.157], [4.123, 6.187, 21.44], [7.926, 2.69, 22.969], [9.374, 6.193, 21.453], [1.535, 4.442, 22.547], [5.669, 4.302, 18.847], [5.538, 0.932, 20.962], [1.93, 6.044, 19.108], [5.488, 6.181, 22.919], [5.675, 0.957, 18.832], [6.635, 0.727, 13.04], [0.806, 7.646, 18.829], [8.309, 9.707, 17.861], [5.484, 2.688, 22.916], [7.044, 0.803, 17.143], [5.549, 6.877, 13.31], [1.541, 7.943, 22.557], [1.536, 0.942, 22.552], [4.741, 8.586, 17.1], [4.125, 9.689, 21.446], [7.931, 6.186, 22.978], [9.369, 2.693, 21.444], [4.595, 4.041, 17.154], [0.241, 9.701, 22.938], [4.12, 2.689, 21.439], [1.991, 4.254, 16.889], [4.806, 6.211, 19.024], [4.328, 0.996, 17.343], [5.212, 7.984, 15.069], [7.199, 4.58, 17.601], [6.781, 4.437, 22.545], [0.5, 0.962, 18.852], [9.378, 9.693, 21.458], [3.01, 7.941, 21.162], [8.361, 2.684, 17.663], [9.62, 2.754, 19.337], [9.658, 9.549, 19.265], [2.012, 7.516, 13.431], [0.379, 6.477, 13.901], [5.195, 7.748, 11.122], [2.17, 8.055, 17.395], [3.282, 6.203, 16.937], [0.418, 4.833, 15.432], [1.625, 9.733, 19.139], [8.556, 6.269, 17.119], [2.692, 0.214, 12.248], [3.994, 5.138, 14.67], [10.825, 6.339, 17.049], [6.821, 9.855, 19.22], [8.328, 3.07, 11.784], [5.997, 4.342, 15.431], [8.11, 0.948, 11.456], [7.775, 2.857, 15.619], [9.505, 0.933, 17.507], [9.841, 10.507, 11.979], [6.815, 9.318, 15.103]]}, "run_times": ["melt and quench of 2 cells with the learned potential PET-MAD, 64 runs (163 atoms): 2,088 to 6,359 s each on 4 vCPUs (AMD EPYC, Intel Xeon).", "r²SCAN relaxation, 127 runs (163 atoms): 118 to 863 s each on 16 vCPUs (AMD EPYC, Intel Xeon).", "HSE06 single point, 4 runs (163 atoms): 732 to 803 s each on 16 vCPUs (AMD EPYC, Intel Xeon)."]}